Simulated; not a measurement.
{"formula": "TiGe2O6", "space_group": "C2/c", "property": "Seebeck coefficient against doping and temperature", "of": {"carriers": "holes"}, "method": {"name": "Boltzmann equation at a constant relaxation time, on HSE06's bands with spin–orbit coupling, as our own script fitted them to its levels and r²SCAN's", "program": "The DFT code and BoltzTraP2 26.3.1", "known_error": "In our only tests with gaps over 1 eV in r²SCAN, on three oxides and TiCoSb, whose gaps reach 2.2 eV, it fell short of all 14 measured coefficients, typically by a third."}, "notes": ["BoltzTraP2 interpolated the bands from 123 k-points that symmetry leaves distinct, and misses further points near the edges by about 2 meV.", "Each mass is that of one parabolic band with as many holes and the same conductivity or Seebeck coefficient.", "The values without an axis are for grains of all orientations side by side. In so low a symmetry the axes are the conductivity's principal ones, which are found anew at each doping and temperature.", "While one sign of carrier conducts, the coefficient depends on how the relaxation time changes with energy, and not on its length. The second set of values has scattering in proportion to the density of states, which in doped crystals missed measurements by more, nearly always falling short, and sometimes had the wrong sign.", "Doping only moves the Fermi level in the static crystal's bands, which is crude at 10²¹ per cm³. Phonon drag and polarons are left out, and whether the crystal can be so doped or so heated isn't calculated.", "The remaining notes are on the crystal's structure and ground state.", "In a wide-gap oxide of Ti, V, Nb, Ta, Mo or W, the gap in r²SCAN is typically 0 to 15% below the measured edge of absorption, by our tests."], "caution": "Some of these results are doubtful; see the notes after them.", "structure": {"cell": {"a": 9.969, "b": 8.89, "c": 5.554, "beta": 109.84}, "sites": [["Ti", "4e", 0, 0.1019, 0.25], ["Ge", "8f", 0.2049, 0.4139, 0.2572], ["O", "8f", 0.1075, 0.0681, 0.6251], ["O", "8f", 0.1346, 0.5232, 0.4444], ["O", "8f", 0.1418, 0.23, 0.2448]], "relaxed_in": "r²SCAN", "starting_structure": "a calculated one from the Materials Project"}, "values": {"net_doping_per_cm3": [1e+18, 1e+19, 1e+20, 1e+21], "seebeck_coefficient_microvolt_per_K": {"300 K": [706, 508, 313, 133], "600 K": [783, 585, 387, 192], "900 K": [826, 628, 430, 233]}, "seebeck_coefficient_with_scattering_by_density_of_states_microvolt_per_K": {"300 K": [632, 434, 242, 81], "600 K": [726, 527, 330, 139], "900 K": [776, 578, 380, 185]}, "seebeck_coefficient_by_axis_microvolt_per_K": {"best conducting": {"300 K": [719, 521, 324, 136], "600 K": [779, 581, 382, 184], "900 K": [815, 616, 418, 220]}, "second": {"300 K": [680, 482, 287, 113], "600 K": [770, 571, 374, 184], "900 K": [820, 621, 423, 229]}, "third": {"300 K": [736, 539, 344, 173], "600 K": [840, 642, 444, 251], "900 K": [884, 686, 488, 291]}}, "conductivity_over_relaxation_time_1e18_per_ohm_m_s": {"300 K": [0.0085, 0.085, 0.85, 7.8], "600 K": [0.0061, 0.061, 0.6, 5.5], "900 K": [0.0042, 0.042, 0.42, 3.9]}, "conductivity_over_relaxation_time_by_axis_1e18_per_ohm_m_s": {"best conducting": {"300 K": [0.014, 0.14, 1.5, 14], "600 K": [0.011, 0.11, 1.1, 9.7], "900 K": [0.0072, 0.072, 0.71, 6.5]}, "second": {"300 K": [0.0092, 0.092, 0.89, 7.0], "600 K": [0.0056, 0.056, 0.55, 4.7], "900 K": [0.0037, 0.037, 0.37, 3.3]}, "third": {"300 K": [0.0019, 0.019, 0.2, 2.1], "600 K": [0.002, 0.02, 0.2, 2.0], "900 K": [0.0018, 0.018, 0.18, 1.8]}}, "fermi_level_below_the_valence_band_top_eV": {"300 K": [-0.14, -0.08, -0.02, 0.06], "600 K": [-0.36, -0.24, -0.12, 0.01], "900 K": [-0.6, -0.42, -0.24, -0.05]}, "conductivity_mass_in_electron_masses": {"300 K": [3.3, 3.3, 3.3, 3.6], "600 K": [4.6, 4.6, 4.7, 5.1], "900 K": [6.7, 6.7, 6.7, 7.3]}, "seebeck_mass_in_electron_masses": {"300 K": [5.2, 5.2, 5.2, 5.1], "600 K": [4.7, 4.7, 4.7, 4.5], "900 K": [4.4, 4.4, 4.4, 4.3]}, "highest_power_factor_over_relaxation_time_1e10_W_per_m_K2_s": {"300 K": 14, "600 K": 20, "900 K": 21}, "doping_at_that_power_factor_per_cm3": {"300 K": 7e+20, "600 K": 1e+21, "900 K": 1e+21}, "seebeck_coefficient_at_that_power_factor_microvolt_per_K": {"300 K": 158, "600 K": 192, "900 K": 233}, "gap_of_these_bands_eV": 5.13}, "ground_state": {"method": "r²SCAN", "program": "dft", "energy_above_hull_meV_per_atom": 51, "magnetic_order": "none"}, "notes_on_the_results": {"notes": ["The bands are r²SCAN's, corrected by a fit to HSE06's own levels at 38 k-points. Near the edges the fit misses a point that is left out of it by about 7 meV, on average.", "The bands have a gap of 5.13 eV, against a gap of 3.81 eV in r²SCAN with spin–orbit coupling.", "Within 0.3 eV of their top, the valence bands have maxima at the zone-boundary point k = (1, 0, 0) (one valley), at the zone-boundary point k = (1, 0, 0) (one valley, 0.03 eV lower), at a point near k = (0.87, 0, −0.17) (2 valleys, 0.22 eV lower), at a point near k = (0.57, 0, 0.22) (2 valleys, 0.27 eV lower) and further off at other points. Here k is in the reciprocal axes of the conventional cell. Valleys with a barrier of under 15 meV between them count as one.", "The highest power factor is sought among the dopings of 10¹⁷ to 10²¹ per cm³ that give the coefficient the carriers' own sign, and leave the Fermi level within 0.5 eV of the gap. At 600 and 900 K it is still rising at one of those limits.", "The remaining notes are on the crystal's structure and ground state.", "The crystal's relaxation moved far from the starting structure."]}, "run_times": {"this_property": ["r²SCAN+SOC single point with band energies, 5 runs (18 atoms, 36 k-points): from 14 s (bands at 14 k-points) to 37 s (bands at 63 k-points) on 16 vCPUs (AMD EPYC), summing to 2.1 min.", "Gaussian-process model of a hybrid's correction to the bands, 3 runs: 1 to 2 s each on 4 vCPUs (Intel Xeon), summing to 4 s.", "HSE06+SOC single point with band energies, 2 runs (18 atoms, 18 k-points, light settings): 88 s (bands at 12 k-points) and 1.7 min (bands at 18 k-points) on 16 vCPUs (AMD EPYC).", "BoltzTraP2, band interpolation and Boltzmann transport (18 atoms, 19 bands, 123 irreducible k-points): 4 s on 4 vCPUs (Intel Xeon).", "BoltzTraP2, band interpolation and search for valleys (18 atoms, 19 bands, 123 irreducible k-points): 2 s on 4 vCPUs (Intel Xeon).", "Together these used 86 vCPU-minutes."]}}